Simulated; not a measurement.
{"formula": "Zr6O", "space_group": "P-31m", "property": "orbital make-up of the electronic states", "method": {"name": "r²SCAN, with Löwdin's projections of the states", "program": "our DFT code", "known_error": "In our tests on 61 crystals, our DFT code and VASP agreed within 0.05 eV on a centre and 1 point on a share nine times in ten, but another choice of orbitals often changes a share by 10 to 60% of itself, and typically moves a centre by 0.1 eV, or by 0.3 for an early metal's d and 0.7 for a metal's p."}, "notes": ["Our DFT code projects the states on free atoms' orbitals, made orthogonal by Löwdin's method, and our own script averages over energy, so counts and shares are approximate.", "A shell's centre is the mean energy of the middle 80% of its filled states, over all its element's atoms, and its marks are the means around their 10% and 90% points. Its count includes its share of the bonds, so a formally empty shell has one too.", "What a shell has below the lowest energy that is counted, as in the 2s bands of N, O and F, is left out, so its count can be short.", "Energies are from the Fermi level, and states are counted down to −12 eV. A shell may have gaps between its marks, so its centre is a mean and needn't be a level. Weight in a distant band can pull a mark far out, and the centre too.", "Densities of states are of both spins, and are converged to about 5%, except beside narrow peaks and in dips. Those at the Fermi level are averaged over about 0.1 eV, so beside a steep edge they take in its tail.", "The rest of the states lies in shells that aren't named, such as most elements' outer s, or in no orbital, as between the atoms. Most metals' empty p shells aren't projected on, so their neighbours' counts and shares take in part of that weight."], "caution": "The crystal's structure or ground state is in some doubt; see the notes after the results.", "values": {"filled_shells": {"Zr 4d": {"electrons_per_atom": 3.0, "centre_eV": -1.45, "lower_mark_eV": -3.7, "upper_mark_eV": -0.4}, "O 2p": {"electrons_per_atom": 4.8, "centre_eV": -6.94, "lower_mark_eV": -7.1, "upper_mark_eV": -5.5}}, "states_at_the_fermi_level_per_eV_per_atom": 0.57, "mean_states_per_eV_per_atom_in_ranges_from_the_fermi_level": {"−1.5 to 0 eV": 1.03, "−0.3 to 0 eV": 0.75, "0 to 0.3 eV": 0.61, "0 to 1.5 eV": 1.08}, "shares_at_the_fermi_level_percent": {"Zr 4d": 89, "O 2p": 1, "the rest": 11}, "states_at_the_fermi_level_per_eV_per_atom_of_its_element": {"Zr 4d": 0.59, "O 2p": 0.02}}, "structure": {"cell": {"a": 5.649, "c": 5.183}, "sites": [["Zr", "6k", 0.3303, 0, 0.2535], ["O", "1a", 0, 0, 0]], "relaxed_in": "r²SCAN", "starting_structure": "a calculated one, made by putting other elements into a structure from the Materials Project or the Crystallography Open Database and relaxing it with the learned potential PET-OMat"}, "ground_state": {"method": "r²SCAN", "program": "our DFT code", "energy_above_hull_meV_per_atom": 15, "magnetic_order": "none"}, "notes_on_the_results": {"notes": ["Within 1.5 eV of the Fermi level the density of states, per eV and atom and averaged over about 0.1 eV, is highest (1.54) at +1.30 eV. Within 1.5 eV of the Fermi level it is lowest (0.55) at +0.05 eV.", "The remaining notes are on the crystal's structure and ground state.", "The crystal lies 15 meV per atom above another structure of this formula, one built by analogy with a form of Ti₆O, in space group P-31c."]}, "run_times": {"this_property": ["Our DFT code, r²SCAN single point with density of states (7 atoms, 7×7×7 k-mesh, 2,548-point k-mesh for the density of states): 10 s on 16 vCPUs (AMD EPYC)."]}}